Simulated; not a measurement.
{"formula": "Ag4NiF6", "space_group": "P4/mnc", "property": "band gap and magnetic moments under pressure", "method": {"name": "r²SCAN+U (U = 2.4 eV on Ni), from cells of slightly less and more volume with the shape and atoms relaxed, at 0 K", "program": "dft", "known_error": "In our tests of r²SCAN on nine mostly stiff crystals without moments, the gap's dE/d ln V was on average 1.0 eV from the measured one and its dE/dP 7 meV per GPa, though a soft crystal's error per GPa can be many times that, and those tests say nothing of a magnet's slopes."}, "notes": ["The remaining notes are on the crystal's structure and ground state.", "In our tests on five chlorides and bromides, the gap in r²SCAN with a U was up to 1.5 eV too narrow. We have tested no fluoride, whose gap may be several eV too narrow.", "r²SCAN+U can choose the wrong magnetic order, or give one to a crystal that really has none."], "caution": "Some of these results are doubtful; see the notes after them.", "structure": {"cell": {"a": 6.529, "c": 7.132}, "sites": [["Ag", "8g", 0.1515, 0.6515, 0.25], ["Ni", "2a", 0, 0, 0], ["F", "4e", 0, 0, 0.2771], ["F", "8h", 0.1019, 0.2927, 0]], "relaxed_in": "r²SCAN+U (U = 2.4 eV on Ni)", "starting_structure": "a calculated one from the Alexandria database"}, "values": {"gap_slope_with_pressure_meV_per_GPa": -21.3, "gap_slope_with_log_volume_eV": 1.21, "least_direct_gap_slope_with_log_volume_eV": 1.21, "log_moment_slope_with_log_volume": 0.0, "hydrostatic_bulk_modulus_GPa": 56.8}, "ground_state": {"method": "r²SCAN+U", "program": "dft", "energy_above_hull_meV_per_atom": 51, "band_gap_eV": 1.17, "magnetic_order": "ferromagnetic", "kind_of_order_is_decided_in_this_method": false}, "notes_on_the_results": {"notes": ["With 2% less and more volume (steps of 0.02 in ln V), and the shape and atoms relaxed, in the same magnetic order, the pressure changes by +1.20 and −1.07 GPa, which is a bulk modulus of 56.8 GPa. Each 1% of volume changes a by 0.27% and c by 0.46%.", "The r²SCAN+U gap changes by −24 meV when squeezed and by +24 meV when stretched, so dE/d ln V is 1.21 eV and dE/dP is −21.3 meV per GPa.", "The least direct gap changes by −24 meV when squeezed and by +24 meV when stretched, so its dE/d ln V is 1.21 eV and its dE/dP is −21.2 meV per GPa.", "The integral of the spin density's size, which is 0.19 μB per atom, changes by +0.01% when squeezed and by −0.01% when stretched, so d ln m/d ln V is 0.00. The net moment doesn't change.", "A small strain leads to a lower energy, so the structure may be unstable, and these results are for it with its symmetry kept.", "The remaining notes are on the crystal's structure and ground state.", "The magnetic order is undecided, since the lowest states are too close to rank with confidence."]}, "run_times": {"this_property": ["r²SCAN+U relaxation in a fixed cell, 7 runs (22 atoms, 128 k-points, spin-polarised): from 18 s (2 steps) to 40 s (1 step) on 16 vCPUs, summing to 3.5 min.", "r²SCAN+U single point with band energies, 3 runs (22 atoms, 128 k-points, bands at 15 k-points, spin-polarised): 11 to 23 s each on 16 vCPUs, summing to 50 s.", "Together these used 70 vCPU-minutes."]}}